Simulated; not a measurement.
{"formula": "Li2Al2Si4O11(OH)2·H2O", "space_group": "P1", "property": "elastic stiffness", "method": {"name": "r²SCAN, from the stresses under strains of about 1% with the atoms relaxed, at 0 K", "program": "dft", "known_error": "In our tests of r²SCAN on semiconductors and insulators without moments, the bulk modulus was typically 6% from the measured one (167 crystals), and the shear modulus 4%, mostly too high (57)."}, "notes": ["The constants are the independent ones, in Voigt's notation, with x along a and y in the plane of a and b.", "The first three moduli are a polycrystal's, as Hill's means of Reuss's and Voigt's bounds, and they give the sound speeds and the Debye temperature. The hydrostatic bulk modulus is a single crystal's, in the limit of zero pressure. The minimum conductivity is Cahill's estimate of what vibrations alone would carry in the same solid fully disordered, at high temperature, and isn't the crystal's.", "An elastically stable crystal can still have unstable vibrations.", "The remaining notes are on the crystal's structure and ground state.", "The gap in r²SCAN is typically 20 to 30% too narrow, by our tests."], "caution": "The crystal's structure or ground state is in some doubt; see the notes after the results.", "values": {"bulk_modulus_GPa": 50.2, "shear_modulus_GPa": 35.6, "young_modulus_GPa": 86.3, "poisson_ratio": 0.21, "elastically_stable": true, "elastic_constants_GPa": {"C11": 116, "C12": 12.7, "C13": 24.0, "C22": 120, "C23": 30.5, "C33": 97.7, "C44": 43.2, "C55": 42.0, "C66": 19.8, "C14": -2.9, "C15": -0.8, "C16": -6.0, "C24": -3.1, "C25": 13.4, "C26": -6.5, "C34": 5.1, "C35": 8.1, "C36": -4.1, "C45": -1.6, "C46": -1.2, "C56": 6.8}, "density_g_per_cm3": 2.33, "hydrostatic_bulk_modulus_GPa": 48.5, "bulk_modulus_bounds_GPa": [48.5, 52.0], "shear_modulus_bounds_GPa": [32.4, 38.7], "universal_anisotropy_index": 1.1, "bulk_over_shear_modulus": 1.41, "young_moduli_along_x_y_z_GPa": [108, 104, 84.3], "linear_compressibilities_along_x_y_z_per_TPa": [6.75, 6.73, 7.16], "longitudinal_sound_speed_km_per_s": 6.47, "transverse_sound_speed_km_per_s": 3.91, "mean_sound_speed_km_per_s": 4.32, "debye_temperature_K": 575, "minimum_lattice_thermal_conductivity_W_per_m_K": 1.6}, "measured": ["Measured: density 2.28 g/cm³ (bikitaite, calculated from X-ray cell)."], "structure": {"cell": {"a": 4.95, "b": 7.528, "c": 8.412, "alpha": 68.09, "beta": 87.69, "gamma": 88.19}, "sites": [["Li", "1a", 0, 0, 0], ["Li", "1a", 0.4866, 0.2975, 0.4026], ["Al", "1a", 0.4751, 0.2279, 0.0877], ["Al", "1a", 0.9841, 0.2756, 0.5978], ["H", "1a", 0.424, 0.6695, 0.2647], ["H", "1a", 0.5353, 0.5509, 0.1611], ["H", "1a", 0.8354, 0.5676, 0.4058], ["H", "1a", 0.9736, 0.6668, 1.0294], ["Si", "1a", 0.3435, 0.6703, 0.8506], ["Si", "1a", 0.4865, 0.0888, 0.7949], ["Si", "1a", 0.8544, 0.6856, 0.6176], ["Si", "1a", 0.9752, 0.1019, 0.328], ["O", "1a", 0.1178, 0.2273, 0.4229], ["O", "1a", 0.128, 0.7487, 0.9969], ["O", "1a", 0.1698, 0.1017, 0.1686], ["O", "1a", 0.1743, 0.169, 0.778], ["O", "1a", 0.0659, 0.6293, 0.7659], ["O", "1a", 0.4508, 0.4759, 0.0049], ["O", "1a", 0.5154, 0.8693, 0.8142], ["O", "1a", 0.5615, 0.5739, 0.2693], ["O", "1a", 0.6231, 0.1145, 0.9569], ["O", "1a", 0.6483, 0.2143, 0.6196], ["O", "1a", 0.6821, 0.1917, 0.2615], ["O", "1a", 0.5493, 0.6373, 0.681], ["O", "1a", 0.9206, 0.8885, 0.4676], ["O", "1a", 0.9456, 0.5361, 0.5088]], "relaxed_in": "r²SCAN", "starting_structure": "a calculated one from the Materials Project"}, "ground_state": {"method": "r²SCAN", "program": "dft", "energy_above_hull_meV_per_atom": 84, "magnetic_order": "none"}, "notes_on_the_results": {"notes": ["The remaining notes are on the crystal's structure and ground state.", "The crystal's relaxation moved far from the starting structure.", "Another structure of this formula, a measured one (COD 9005576) in space group P1 too but with its atoms arranged differently, lies 82 meV per atom below the crystal."]}, "run_times": {"this_property": ["r²SCAN relaxation in a fixed cell for the elastic constants, 13 runs (26 atoms, 72 k-points): from 17 s (2 steps) to 56 s (9 steps) on 16 vCPUs (AMD EPYC), summing to 8.9 min."]}}